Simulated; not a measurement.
{"formula": "CsTlIrF6", "space_group": "P312", "property": "Mössbauer parameters", "of": {"nucleus": "193Ir"}, "method": {"name": "r²SCAN", "program": "dft", "known_error": "These runs use the DFT code's usual PAW data, as the ground state did."}, "notes": ["The hyperfine field rests on the calculated magnetic order, leaves out its orbital and dipolar parts, which can be as large, and isn't given as a value. It has hardly been tested at this nucleus, and may be several times off.", "Spin–orbit coupling is left out, which can move the gradients at and beside Tl and Ir. In our tests it moved some heavy elements' by next to nothing, and Bi's in Bi₂Se₃ by over half.", "The gradients are those of the magnetic state, whose order, uneven filling of the orbitals or slight distortion can give a site a gradient or an asymmetry that the structure's symmetry forbids.", "The gradient at Ir depends on how its open d shell is filled, which spin–orbit coupling, left out here, can change. In our tests on four salts of Fe with nearly degenerate d orbitals, the splittings were mostly 1.6 to 3 times too large.", "The remaining notes are on the crystal's structure and ground state.", "The magnetic orders were compared without spin–orbit coupling, which is strong on Ir, and can change which is lowest.", "r²SCAN can choose the wrong magnetic order, or give one to a crystal that really has none."], "caution": "The crystal's structure or ground state is in some doubt; see the notes after the results.", "structure": {"cell": {"a": 6.497, "c": 5.65}, "sites": [["Cs", "1a", 0, 0, 0], ["Tl", "1d", "1/3", "2/3", 0.5], ["Ir", "1f", "2/3", "1/3", 0.5], ["F", "6l", 0.4201, 0.0871, 0.697]], "relaxed_in": "r²SCAN", "starting_structure": "a calculated one from the Alexandria database"}, "values": {"sites": {"Ir": {"isomer_shift_mm_per_s": -1.69, "quadrupole_splitting_mm_per_s": 6.91, "Vzz_1e21_V_per_m2": 44.8, "asymmetry": 0, "Vzz_axis": "along c", "contact_hyperfine_field_T": null}}}, "ground_state": {"method": "r²SCAN", "program": "dft", "energy_above_hull_meV_per_atom": 59, "magnetic_order": "antiferromagnetic", "kind_of_order_is_decided_in_this_method": false}, "notes_on_the_results": {"notes": ["The parameters are for atoms at rest. Velocities are for the γ ray of 73 keV. The splitting has the sign of eQVzz, for the ground level's tabulated quadrupole moment Q of +751 mb (Stone, IAEA, INDC(NDS)-0833, 2021).", "At Ir the calculation gives a contact hyperfine field of size 42.9 T.", "The isomer shift is against Ir metal, from the density at the nucleus by a straight line that is fitted to the measured shifts of 7 sites. So few sites make the known error itself unsure, and five of them are complex ions, which we calculated in salts of our own choice.", "The remaining notes are on the crystal's structure and ground state.", "The magnetic order is undecided, since the lowest states are too close to rank with confidence.", "Without a U, the gap in r²SCAN of a compound with moments on an open d shell can be several times too narrow.", "We don't give the band gap with spin–orbit coupling, which is in doubt."]}, "run_times": {"this_property": ["r²SCAN single point with electric field gradients (18 atoms, 144 k-points, spin-polarised): 3.0 min on 4 vCPUs (Intel Xeon)."]}}